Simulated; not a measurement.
{"formula": "Cs2AcPu2O7", "space_group": "P1", "property": "relaxed structure and formation energy", "method": {"name": "r²SCAN", "program": "dft", "known_error": "On compounds of Pa to Cm in our tests, with or without rVV10, it missed over 50 measured formation enthalpies by 0.07 to 0.08 eV per atom and 147 volumes by 2.2% on average."}, "notes": ["A learned potential took the relaxation's first steps, and DFT finished it. No distortion of lower symmetry was looked for, except any that an order of spins or orbitals brings, so the crystal may be unstable against one.", "The values with spin–orbit coupling rest on a further run, with no atom moved and the spins started along c. All the others leave it out. With Pa to Cm we haven't tested the coupling's effect on the formation energy against measurement, and it can differ much between functionals and between programs.", "The hull is built from a list of measured and predicted phases of these elements, in the same method. Most of those were relaxed by a learned potential and then loosely by DFT, which in a few left the potential's cell as it was.", "In our tests the cohesive energies of Th to Cm missed by up to 1 eV per atom.", "The density takes Pu's mass number as 244.", "A label such as Cs1 counts that element's sites, in the structure's order.", "The formation energy is relative to bcc Cs, fcc Ac, distorted δ-Pu (not its usual form, antiferromagnetic in r²SCAN, unlike the real metal) and O₂ molecules.", "Our list of phases has no other structure of this formula, so none was compared.", "A partly filled 5f shell has several states in r²SCAN, and a calculation can end in one that is up to 0.1 eV per atom above the lowest, with another gap and another ranking of the magnetic orders. An order of the 5f electrons can distort a crystal far more here than it really does: in our tests it strained a cubic one by 3.5%.", "The moments on plutonium are the spins alone, without the orbital moment, which opposes the spin and is usually as large or larger. The real moments on plutonium, and their order, may be quite different, or they may vanish.", "Actinium and plutonium have no stable isotopes, so this crystal is radioactive.", "Its gap is called direct or indirect in the zone of the magnetic cell, which is twice as large as the crystal's primitive cell and folds its bands. r²SCAN puts the filled 5f levels of plutonium too high and the empty ones too low, so the real gap may be much wider than r²SCAN's, as it was by 1.5 to 2 eV in our tests of three dioxides.", "With spin–orbit coupling a gap in r²SCAN is usually too narrow, so it needn't be nearer the real one than the gap without.", "r²SCAN can choose the wrong magnetic order, or give one to a crystal that really has none."], "caution": "Some of these results are doubtful; see the notes after them.", "values": {"formation_energy_eV_per_atom": -2.962, "energy_above_hull_meV_per_atom": 23, "cohesive_energy_eV_per_atom": 5.57, "band_gap_eV": 0.75, "gap_is_direct": true, "least_direct_gap_eV": 0.75, "density_g_per_cm3": 7.96, "volume_Å3_per_atom": 19.0, "magnetic_order": "antiferromagnetic", "kind_of_order_is_decided_in_this_method": true, "net_moment_μB_per_formula_unit": 0.0, "formation_energy_with_spin_orbit_eV_per_atom": -3.001, "band_gap_with_spin_orbit_eV": 0.53, "dimensions_of_bonding": 3, "is_polar": true, "nearest_neighbours_Å": {"Pu–O": 1.96, "Ac–O": 2.62, "Cs–O": 3.05}, "neighbours": {"Cs1": "9 O (5 at 3.10 to 3.15 and 4 at 3.65 to 3.74 Å)", "Cs2": "9 O at 3.05 to 3.54 Å", "Ac": "11 O at 2.62 to 3.18 Å [1 more O at 3.34 Å]", "Pu1": "6 O at 2.04 to 2.32 Å [PuO₆ octahedron, uneven bonds, angles 73 to 104°]", "Pu2": "6 O at 1.96 to 2.23 Å [PuO₆ octahedron, uneven bonds, angles 80 to 99°]", "O1, O2, O4 and O6": "2 Pu at 2.20 to 2.29 Å (152 to 164° apart), 2 Ac at 2.62 to 3.01 Å and 2 Cs at 3.43 to 3.74 Å", "O3 and O7": "1 Pu at 1.96 to 2.04 Å and 5 Cs at 3.05 to 3.15 Å", "O5": "2 Pu at 2.01 and 2.32 Å (174° apart) and 3 Ac (1 at 2.88, 1 at 3.06 and 1 at 3.18 Å)"}, "shortest_distances_of_other_pairs_Å": {"Ac–Pu": 3.66, "Cs–Pu": 3.9}, "lowest_mixture_of_other_formulas": [{"formula": "Ac2Pu2O7", "space_group": "Fd-3m", "share_of_atoms": 0.458, "formation_energy_eV_per_atom": -3.606, "structure_is_from": "Alexandria"}, {"formula": "Cs5PuO6", "space_group": "C2/m", "share_of_atoms": 0.25, "formation_energy_eV_per_atom": -2.05, "structure_is_from": "Alexandria"}, {"formula": "PuO2", "space_group": "Fm-3m", "share_of_atoms": 0.156, "formation_energy_eV_per_atom": -3.581, "structure_is_from": "the Materials Project"}, {"formula": "Cs6PuO6", "space_group": "R-3", "share_of_atoms": 0.135, "formation_energy_eV_per_atom": -1.924, "structure_is_by_analogy": true}], "energy_above_that_mixture_meV_per_atom": 23}, "structure": {"cell": {"a": 4.392, "b": 4.393, "c": 12.208, "alpha": 100.27, "beta": 100.22, "gamma": 90.02}, "sites": [["Cs", "1a", 0, 0, 0], ["Cs", "1a", 0.3891, 0.3881, 0.7743], ["Ac", "1a", 0.177, 0.1847, 0.3904], ["Pu", "1a", 0.6034, 0.6027, 0.2058], ["Pu", "1a", 0.7946, 0.7905, 0.5719], ["O", "1a", 0.1323, 0.6352, 0.251], ["O", "1a", 0.2849, 0.7818, 0.5459], ["O", "1a", 0.5125, 0.5135, 0.0327], ["O", "1a", 0.6421, 0.1301, 0.2516], ["O", "1a", 0.729, 0.7181, 0.402], ["O", "1a", 0.7964, 0.2792, 0.5458], ["O", "1a", 0.8683, 0.8686, 0.7374]], "relaxed_in": "r²SCAN", "before_relaxation": {"source": "a calculated one from the Alexandria database", "space_group": "I4/mmm", "cell": {"a": 4.401, "c": 23.838}, "sites": [["Cs", "4e", 0, 0, 0.1925], ["Ac", "2a", 0, 0, 0], ["Pu", "4e", 0, 0, 0.4105], ["O", "2b", 0, 0, 0.5], ["O", "4e", 0, 0, 0.3262], ["O", "8g", 0, 0.5, 0.0728]]}}, "notes_on_the_results": {"notes": ["The crystal's relaxation began in space group I4/mmm with 12 atoms in the primitive cell, and didn't keep that symmetry.", "Through its 11 O, Ac shares faces with 4 Ac and 6 Pu, edges with 2 Pu, and corners with 2 Ac. Through its 6 O, each Pu shares faces with 3 Ac, an edge with 1 Ac, and corners with 5 Pu (Pu–O–Pu 152 to 174°). That count leaves out Cs.", "The starting structure's symmetry leaves electrons in a partly filled degenerate level, so strains that split it were tried too, and led to this state.", "Spin–orbit coupling, which the search of orders leaves out, splits an f shell's levels by itself, so the real crystal may gain nothing by distorting.", "Spin–orbit coupling changes the gap by at most a third, and on average narrows the direct gaps by under a third of the least one, so the bands are taken not to be inverted by it."]}, "run_times": {"relaxation_and_ground_state": ["The learned potential PET-OMat, first guess at the structure, which DFT may not use (12 atoms): 6 s on 4 vCPUs (Intel Xeon).", "r²SCAN single point, 18 runs (spin-polarised): from 29 s to 2.9 min (both of those: 12 atoms, 64 k-points, light settings) on 4 vCPUs (Intel Xeon), summing to 23 min.", "r²SCAN single point, 17 runs (spin-polarised): from 16 s (12 atoms, 512 k-points) to 7.4 min (24 atoms, 36 k-points, light settings) on 16 vCPUs, summing to 31 min.", "r²SCAN single point (24 atoms, 100 k-points, spin-polarised): 13 min on 32 vCPUs (Intel Xeon).", "r²SCAN relaxation, 6 runs (spin-polarised): from 40 s (12 atoms, 480 k-points, 2 steps) to 14 min (12 atoms, 200 k-points, 30 steps) on 16 vCPUs, summing to 21 min.", "r²SCAN relaxation (24 atoms, 56 k-points, spin-polarised, 29 steps): 77 min on 32 vCPUs (Intel Xeon).", "r²SCAN relaxation, with its SCF unconverged (24 atoms, 56 k-points, spin-polarised): 2.3 min on 16 vCPUs (AMD EPYC).", "r²SCAN single point with band energies, 3 runs (24 atoms, spin-polarised): from 2.7 min (32 k-points, bands at 13 k-points) to 16 min (100 k-points, bands at 186 k-points) on 16 vCPUs, summing to 31 min.", "r²SCAN+SOC single point with band energies, 2 runs (24 atoms, 32 k-points): 83 min (bands at 13 k-points) and 1.7 h (with a search for the band edges over many further k-points) on 16 vCPUs (Intel Xeon).", "Together these used 122 vCPU-hours."]}}